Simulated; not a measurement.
{"formula": "Fr3Rb2AuSb2", "space_group": "R-3m", "property": "spin–orbit splittings at the band edges", "method": {"name": "r²SCAN with spin–orbit coupling", "program": "dft", "known_error": "In our tests on 11 semiconductors with no atom heavier than tellurium, r²SCAN's split-off energies were typically 5% under the measured ones (in Carrier and Wei, arXiv:cond-mat/0403409), while its gaps are usually too narrow, and its spin splittings have had only one test against measurement (Sakano et al., arXiv:1205.3005)."}, "notes": ["The bands, and so the gap, were made self-consistent with spin–orbit coupling, with no atom moved.", "The crystal has an inversion, which with time reversal keeps every level twofold, so no band's spins are split.", "Coordinates of k are in the reciprocal axes of the conventional cell.", "The remaining notes are on the crystal's structure and ground state.", "Nearly all the compounds of Fr from which the hull is built are copies of like elements' compounds, so a missing competing phase is likelier than usual.", "Without spin–orbit coupling, a narrow gap in r²SCAN+rVV10 of a compound of Sb, Te, Hg or Tl can be too wide as well as too narrow.", "With spin–orbit coupling a gap in r²SCAN+rVV10 is usually too narrow, so it needn't be nearer the real one than the gap without."], "structure": {"cell": {"a": 6.356, "c": 29.586}, "sites": [["Fr", "3a", 0, 0, 0], ["Fr", "6c", 0, 0, 0.1387], ["Rb", "6c", 0, 0, 0.284], ["Au", "3b", 0, 0, 0.5], ["Sb", "6c", 0, 0, 0.4098]], "relaxed_in": "r²SCAN+rVV10", "starting_structure": "a guess, made by putting other elements into another crystal's structure, with its cell estimated from like compounds, by learned potentials and a fit to DFT's volumes"}, "values": {"r²SCAN_gap_without_the_coupling_eV": 1.19, "r²SCAN_gap_with_the_coupling_eV": 1.09, "valence_top_at": "zone-boundary point k = (0, 0, 1.5)", "conduction_bottom_at": "Γ", "valence_spin_splitting_meV": 0, "valence_spin_splitting_coefficient_α_eV_Å": 0, "conduction_spin_splitting_meV": 0, "conduction_spin_splitting_coefficient_α_eV_Å": 0}, "ground_state": {"method": "r²SCAN+rVV10", "program": "dft", "energy_above_hull_meV_per_atom": 0, "magnetic_order": "none"}, "notes_on_the_results": {"notes": ["Without the coupling, neither edge is a threefold level that lies clear of the other bands, so no split-off energy is given."]}, "run_times": {"this_property": ["r²SCAN single point, 2 runs (8 atoms): 18 s (36 k-points) and 21 s (108 k-points) on 4 vCPUs (Intel Xeon).", "r²SCAN single point with band energies, 2 runs (8 atoms, 36 k-points): 25 s (bands at 30 k-points) and 36 s (bands at 40 k-points) on 4 vCPUs (Intel Xeon).", "r²SCAN+SOC single point with band energies (8 atoms, 36 k-points, with a search for the band edges over many further k-points): 3.4 min on 16 vCPUs (Intel Xeon).", "Together these used 61 vCPU-minutes."]}}